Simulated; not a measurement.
{"material": "amorphous Zr₆₃Hf₃₇ oxide", "nominal_atomic_percent": {"Hf": 12.33, "O": 66.67, "Zr": 21.0}, "how_its_cells_were_made": "The learned potential PET-MAD-S 1.6 cooled 6 melts of about 100 atoms (starting temperature 4000 to 4500 K) at 89 to 98 K/ps, with its pressure corrected to DFT's, to 45% of their starting temperature, and then to 300 K in a few ps. VASP, in r²SCAN+rVV10 without spin, then relaxed each glass's atoms and volume at 0 K. Springs kept the hot anions from pairing. So fast a quench leaves more disorder than a real glass has, and the composition may really crystallise or unmix.", "cell": "Number 5 of 6. One cell's values scatter about the glass's.", "atoms_in_the_cell": {"Hf": 13, "O": 68, "Zr": 21}, "structure": {"method": "A learned potential's quench, last relaxed in r²SCAN+rVV10 by our DFT code.", "cubic_cell_side_angstrom": 10.839, "positions_angstrom": {"Hf": [[9.25, 5.08, 10.36], [4.23, 10.01, 6.85], [3.78, 4.67, 2.38], [10.33, 1.38, 3.77], [0.52, 4.23, 2.54], [2.59, 1.67, 4.27], [4.4, 8.0, 0.69], [9.64, 6.11, 6.79], [4.94, 6.52, 5.76], [6.89, 6.88, 2.63], [5.12, 3.38, 5.15], [7.33, 10.38, 2.55], [7.75, 0.91, 5.67]], "O": [[3.95, 4.51, 0.19], [10.75, 0.87, 1.61], [5.68, 0.14, 8.1], [7.97, 1.33, 1.59], [4.7, 5.12, 4.16], [10.19, 5.82, 8.71], [2.05, 6.32, 8.01], [3.21, 1.72, 10.31], [5.65, 1.12, 10.56], [5.07, 6.28, 1.79], [8.84, 0.56, 9.61], [0.03, 8.01, 7.51], [9.18, 3.25, 9.33], [2.06, 10.22, 0.02], [0.56, 5.84, 5.9], [6.15, 4.86, 6.17], [3.87, 0.31, 5.16], [2.09, 5.48, 2.74], [7.78, 9.8, 0.71], [3.06, 3.79, 8.52], [0.97, 2.89, 4.03], [0.57, 1.81, 9.73], [7.86, 7.14, 7.25], [0.57, 3.24, 7.25], [1.59, 5.27, 10.21], [5.82, 3.56, 9.37], [6.47, 10.13, 4.72], [8.38, 10.09, 6.75], [9.55, 3.05, 2.89], [7.46, 5.44, 9.24], [4.85, 6.32, 7.82], [5.66, 3.33, 1.6], [7.86, 1.95, 7.41], [5.47, 2.59, 6.98], [3.08, 0.53, 2.53], [6.81, 2.35, 4.46], [5.53, 0.44, 2.46], [8.83, 4.34, 6.76], [3.03, 6.08, 5.75], [8.02, 3.83, 0.66], [1.08, 8.33, 4.57], [0.12, 0.17, 7.84], [3.89, 8.53, 5.28], [10.71, 3.75, 0.6], [8.05, 8.72, 9.32], [6.36, 7.33, 4.54], [5.5, 8.98, 10.1], [1.1, 0.23, 3.96], [9.19, 7.53, 5.21], [5.78, 8.76, 2.28], [10.35, 6.63, 0.24], [2.84, 7.47, 10.37], [8.73, 0.12, 3.9], [5.29, 6.51, 10.23], [3.2, 0.81, 7.81], [10.22, 5.77, 2.98], [3.13, 3.12, 5.7], [2.6, 9.17, 7.63], [9.65, 1.62, 5.69], [3.17, 8.84, 2.17], [8.42, 8.32, 2.73], [5.79, 8.53, 7.05], [10.78, 8.78, 1.91], [7.34, 5.06, 3.12], [4.09, 2.73, 3.37], [2.35, 3.11, 1.59], [10.62, 8.95, 9.99], [7.77, 6.62, 0.7]], "Zr": [[9.95, 2.1, 7.81], [7.55, 3.18, 2.66], [3.55, 5.71, 9.34], [6.16, 4.75, 0.11], [7.13, 3.87, 7.69], [9.45, 1.92, 0.27], [7.48, 8.51, 5.74], [1.87, 7.69, 6.24], [1.84, 3.34, 10.46], [1.98, 4.47, 6.75], [9.71, 9.49, 8.24], [4.37, 9.78, 3.54], [6.87, 10.56, 9.8], [1.38, 10.2, 1.87], [0.83, 7.11, 9.54], [9.14, 8.29, 0.59], [10.39, 7.59, 3.59], [1.78, 0.23, 9.11], [6.45, 7.41, 8.76], [4.67, 1.92, 8.75], [4.36, 1.71, 1.34]]}}, "density": {"method": "The volume that VASP's r²SCAN+rVV10 gave after the learned potential's quench.", "known_error": "It was 4% from the measured density (root mean square) in 45 oxide glasses and dense films.", "g_per_cm3": 6.94}, "thermal_conductivity": {"method": "Calculated by the harmonic theory of Allen and Feldman, in r²SCAN+rVV10 without spin, by our plane-wave PAW DFT code. That relaxed the cell's atoms again at its volume, to 0.003 eV/Å, and found its force constants by perturbation theory, at 500 eV and Γ. They were interpolated to 4×4×4 wavevectors, with the long-ranged forces of the Born charges. A mode's diffusivity sums its couplings to the others by the heat flux, and we gave that sum's delta function a Gaussian's standard deviation of 1.1 meV, which is four spacings of the lower half of the modes. The modes have Bose–Einstein statistics, and the structure is frozen at every temperature. Anharmonicity, the long free paths of sound waves, any electrons' heat and a film's interfaces are left out.", "known_error": "It usually reads low, and it failed its check on films. For about 55 bulk oxide glasses at room temperature, it gave a median 0.8 of the measured value, and 0.65 to 1.1 for eight in ten. About a quarter of those were measured as diffusivities, which we multiplied by our own heat capacities. For 19 oxide and nitride films the median was 0.8 too, but that range was 0.5 to 1.6, and it predicted the changes between one laboratory's films no better than assuming none. In–Zn and In–Ga–Zn oxides read 0.45 to 0.75, and no oxide of Hf or Zr could be checked. Other temperatures are nearly unchecked, and the cold values can be much lower still, as Si₃N₄'s was at 100 K.", "at_300_k_w_per_m_k": 0.918, "along_x_y_and_z_at_300_k_w_per_m_k": [0.991, 0.891, 0.871], "by_temperature_w_per_m_k": {"100 K": 0.435, "150 K": 0.617, "200 K": 0.752, "250 K": 0.849, "300 K": 0.918, "400 K": 1.0, "500 K": 1.05, "600 K": 1.08}}, "dielectric_response": {"method": "Perturbation theory in r²SCAN+rVV10 by our DFT code, on a shifted 2×2×2 mesh, with the ions' part from the harmonic modes at Γ. One soft mode can dominate that part in a cell.", "known_error": "These weren't themselves checked against measurements. In 356 oxide cells both constants were a median 2% above those of a method in VASP, whose static constant erred by about 25% against measured oxides. That one was 1.6 to 1.8 times too high for five of nine films with much La or Zr, and only 0.4 to 0.6 of the four highest measured constants, those of Nb₂O₅, SrTa₂O₆, LaLuO₃ and a bismuth borate.", "electronic_dielectric_constant": 4.56, "static_dielectric_constant": 21.8, "mean_born_charges_e": {"Hf": 5.03, "O": -2.55, "Zr": 5.15}}, "run_times": ["r²SCAN+rVV10 relaxation, perturbation theory with a field and Allen–Feldman sums in our DFT code (102 atoms): 672 s on 16 vCPUs (AMD EPYC)."]}